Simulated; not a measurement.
{"formula": "HfCrAl", "space_group": "Amm2", "property": "magnetocrystalline anisotropy and orbital moments", "method": {"name": "r²SCAN with spin–orbit coupling, in the projected form, by second variation, summed by tetrahedra, without the spins' canting", "program": "dft", "known_error": "On 20 ferromagnetic metals in our tests, given their measured structures and orders, it had the measured easy direction for 16 and the anisotropy constant within a factor of two for 10, but another order can reverse its sign. r²SCAN has no unique form for spins that can tilt. On 60 random magnets with small cells, in the DFT code but with smearing, older PAW data and coarser k-meshes, the spin–orbit part in its multicollinear form, which we trust less, differed from the projected form's by a median of 21%, and had the other sign for 6."}, "notes": ["The anisotropy field is 2K/M, the magnetic hardness is √(K/μ₀M²), and the bound on the energy product is for a coercivity as large as that field.", "With so heavy an element, second variation can be a third off a self-consistent result.", "The anisotropy is for 0 K, and includes the dipolar energy. We haven't tested the orbital moments against measurements.", "The remaining notes are on the crystal's structure and ground state.", "r²SCAN puts the magnetic metals Cr, Fe and Co too low in energy beside many of their compounds, so one that has been made can seem unstable, most of all where that element is among its competing phases.", "r²SCAN can give a metal moments that are too large, or that the real one lacks, and can choose the wrong order.", "r²SCAN's large moments on Cr made several metals' volumes over 5% too large in our tests."], "structure": {"cell": {"a": 8.48, "b": 5.352, "c": 8.959}, "sites": [["Hf", "4c", 0.1791, 0, 0], ["Hf", "4c", 0.3085, 0, 0.3332], ["Cr", "2a", 0, 0, 0.4982], ["Cr", "2b", 0.5, 0, 0.8348], ["Cr", "4d", 0, 0.2405, 0.2619], ["Al", "4c", 0.2443, 0, 0.6709], ["Al", "4e", 0.5, 0.243, 0.0794]], "relaxed_in": "r²SCAN", "starting_structure": "a calculated one from the Materials Project"}, "values": {"anisotropy_constant_MJ_per_m3": 0.4, "anisotropy_energy_meV_per_magnetic_atom": 0.13, "easy_axis": "b", "hard_axis": "a", "direction_is_clear_of_the_k_point_error": true, "anisotropy_field_T": 3.8, "magnetic_hardness_parameter": 2.65, "bound_on_the_energy_product_kJ_per_m3": 14, "spin_magnetisation_T": 0.27, "orbital_moments_μB": {"spins along b": {"Hf1": -0.036, "Hf2": -0.036, "Cr1": -0.046, "Cr2": -0.042, "Cr3": -0.058, "Al2": -0.003}, "spins along c": {"Hf1": -0.022, "Hf2": -0.044, "Cr1": -0.072, "Cr2": -0.062, "Cr3": -0.046, "Al2": -0.002}}}, "ground_state": {"method": "r²SCAN", "program": "dft", "energy_above_hull_meV_per_atom": 65, "magnetic_order": "ferrimagnetic"}, "notes_on_the_results": {"notes": ["In the calculated order, spins are opposed in all of the Cr1–Cr3 pairs at 2.48 Å and in none of the Cr3–Cr3 pairs at 2.57 Å. An element's sites are numbered as they come in the structure. The real crystal's pattern can be another.", "Spin–orbit coupling is added to the collinear state by second variation. In r²SCAN the spin moments within atomic spheres are Hf1 −0.24, Hf2 −0.25, Cr1 −2.55, Cr2 2.93, Cr3 2.63 μB.", "The easiest direction is b. Spins along c cost 0.128 meV per magnetic atom more, and along a, the hardest, 0.303. The barrier between the first two is K = 0.40 MJ/m³, to within about 0.06 from the k-points and how they are summed.", "In meV per magnetic atom, the energy along c less that along b is made of +0.079 from spin–orbit coupling in second variation with smearing, −0.011 from removing the smearing and +0.060 from the dipolar fields between the atoms (without a sample's shape). Half the change in each element's spin–orbit energy is Hf +0.050, Cr +0.042, Al −0.004. That splits what two elements cause together equally between them, and would add up to the first part if second order were exact.", "Orbital moments are means over a site's atoms, projected on orthogonalised (Löwdin) atomic orbitals, in second variation, and positive where parallel to the atom's spin.", "The dipolar part is summed over the spin density of the run without spin–orbit coupling. It leaves out each atom's field on itself, taking an atom to be all the points that lie nearest to it. With touching spheres as the atoms, it would be +0.063 meV per magnetic atom, in place of +0.060.", "In its projected form, r²SCAN sees the spin density only along the direction that is being tested, so a tilt of the spins away from that direction has no exchange field. Symmetry lets the spins cant when they lie along some of these directions. The projected form leaves out the energy of that canting, which can exceed the whole anisotropy, and reverse its sign.", "The finest k-mesh has 4,860 points. The directions' energies are summed on it by tetrahedra, which have no smearing but converge more slowly with the k-mesh. The density, the spin and orbital moments and the elements' shares have a Gaussian smearing of 0.1 eV. The PAW data and the cutoff, of 528 eV, are the defaults of the DFT code."]}, "run_times": {"this_property": ["r²SCAN single point (12 atoms, 180 k-points, spin-polarised): 67 s on 8 vCPUs (Intel Xeon).", "NumPy and SciPy, dipolar sum over the spin density: 10 s on 8 vCPUs (Intel Xeon).", "r²SCAN single point with force-theorem magnetic anisotropy, continued from the converged state, 2 runs (12 atoms, 180 k-points, spin-polarised): 9.8 min (1,440-point k-mesh for the non-self-consistent bands) and 11 min (4,860-point k-mesh for the non-self-consistent bands) on 8 vCPUs (Intel Xeon).", "Together these used 2.9 vCPU-hours."]}}